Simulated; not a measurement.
{"formula": "Ba4NpPu3O12", "space_group": "R-3", "property": "Mössbauer parameters", "of": {"nucleus": "237Np"}, "method": {"name": "r²SCAN", "program": "dft", "known_error": "In our tests its isomer shifts missed 6 measured ones by 6 mm/s on average, of a range of 92."}, "notes": ["The parameters are for atoms at rest. They are calculated with harder PAW data than usual. Velocities are for the γ ray of 59.54 keV. They are calculated without the U, on the structure and in the magnetic order that r²SCAN+U gave. The coupling is eQVzz, for the ground level's tabulated quadrupole moment Q of +3886 mb (Stone, IAEA, INDC(NDS)-0833, 2021).", "The isomer shift is against NpAl₂, from the density at the nucleus by a straight line that is fitted to the measured shifts of 6 sites. So few sites, of which only one is in a metal, make the known error itself unsure. The one of Np(VI) was missed by 16 mm/s when it was left out of the fit. We haven't compared this nucleus's calculated couplings with measured ones.", "Spin–orbit coupling is left out, which can move the gradients at and beside Np and Pu. In our tests it moved some heavy elements' by next to nothing, and Bi's in Bi₂Se₃ by over half.", "The gradients are those of the magnetic state, whose order, uneven filling of the orbitals or slight distortion can give a site a gradient or an asymmetry that the structure's symmetry forbids.", "The remaining notes are on the crystal's structure and ground state.", "The ground state's moments on neptunium and plutonium are the spins alone, without the orbital moments that spin–orbit coupling brings. The real moments on neptunium and plutonium, and their order, may be quite different, or they may vanish.", "With spin–orbit coupling a gap in r²SCAN+U is usually too narrow, so it needn't be nearer the real one than the gap without.", "r²SCAN+U can choose the wrong magnetic order, or give one to a crystal that really has none."], "caution": "The crystal's structure or ground state is in some doubt; see the notes after the results.", "values": {"sites": {"Np": {"isomer_shift_mm_per_s": -10, "quadrupole_coupling_mm_per_s": null}}}, "structure": {"cell": {"a": 12.466, "c": 7.619}, "sites": [["Ba", "3a", 0, 0, 0], ["Ba", "9e", 0.5, 0, 0], ["Np", "3b", 0, 0, 0.5], ["Pu", "9d", 0.5, 0, 0.5], ["O", "18f", 0.0185, 0.2588, 0.037], ["O", "18f", 0.0522, 0.1649, 0.6708]], "relaxed_in": "r²SCAN+U (U = 1 eV on Np and 1 eV on Pu)", "starting_structure": "a calculated one from the Alexandria database"}, "ground_state": {"method": "r²SCAN+U", "program": "dft", "energy_above_hull_meV_per_atom": 17, "magnetic_order": "ferrimagnetic"}, "notes_on_the_results": {"notes": ["At Np the calculation gives a quadrupole coupling eQVzz of −8.12 mm/s, from Vzz = −4.15 along c and η = 0, with Vzz in 10²¹ V/m².", "No quadrupole coupling is given as a value, since the f shell may be partly filled, and this calculation can't be relied on for which of its orbitals are filled.", "No hyperfine field is given, since at Np it usually comes mostly from the 5f electrons' orbital moment, which needs spin–orbit coupling.", "The remaining notes are on the crystal's structure and ground state.", "The crystal's relaxation began in space group Im-3m with 20 atoms in the primitive cell, and didn't keep that symmetry.", "The electrons with a U may settle in several states, and this is the lowest that a search found in this cell. An order of f orbitals can distort a crystal far more here than it really does."]}, "run_times": {"this_property": ["r²SCAN single point (20 atoms, 3×3×3 k-mesh, spin-polarised): 72 s on 4 vCPUs (Intel Xeon).", "r²SCAN single point (20 atoms, 5×5×5 k-mesh, spin-polarised): 96 s on 16 vCPUs (Intel Xeon).", "r²SCAN single point with electric field gradients (20 atoms, 5×5×5 k-mesh, spin-polarised, 800 eV cutoff): 1.8 min on 16 vCPUs (Intel Xeon).", "Together these used 58 vCPU-minutes."]}}